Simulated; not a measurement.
{"material": "GaN with Be on 8.33% of the cation sites and Zr on 8.33% of the cation sites, stress-free", "series": ["GaN with 4 X on cation sites and 4 Zr on cation sites, in a cell of 48 formula units, stress-free: the element X changes", "GaN with 4 Be on cation sites and 4 X on cation sites, in a cell of 48 formula units, stress-free: the element X changes", "GaN with n Be on cation sites and n Zr on cation sites, in a cell of 48 formula units, stress-free: the number n changes"], "method": "Plane-wave PAW DFT in our DFT code, with static nuclei, in a neutral periodic cell of 48 formula units, Ga40Be4Zr4N48. Structures were searched with the learned potential PET-MAD, which also proposed the steps, and relaxed on r²SCAN+rVV10's forces at the k-point (¼, ¼, ¼). Values in r²SCAN, PBEsol and LDA are each relaxed again in that functional, on its own lattice, and HSE06's are single points on the r²SCAN+rVV10 structures. Energies, gaps and charges are taken on four k-points that include Γ, after a search for lower electronic states, which also tries spin in the main method, and in the others if the gap is narrow. A gap is between the last filled and the first empty level there, a defect's included. The smooth cutoff is centred at 570 eV, or 510 eV in HSE06. The cell's size and c/a are free, and it keeps its hexagonal shape. The cations are in one fixed quasi-random arrangement. Coordinations are Hoppe's effective ones, with their weighted bond lengths. The dopants' and vacancies' sites aren't searched again in the reversed state, so it can differ in energy. Uniform reversal is a climbing elastic band on which the columns of atoms along c are held in step. The atoms are otherwise free. A barrier is its top over the starting state. That top wasn't tested for a second unstable direction, so a lower way may lie beside it. The polarisation is half the charge that a reversal moves along c, by Berry phases. Those phases, and the images' and the reversed state's energies, are at (¼, ¼, ¼). The steepest slope is the field along c at which the band's own path would run downhill throughout. Nothing is relaxed in a field, so it only estimates the intrinsic coercive field. Real films switch by nuclei and moving walls, at lower fields. The free path holds no atoms, and its barrier depends on the cell's size. It was searched with PET-MAD, on which its way between the saddles rests. The other methods have only the saddle that is highest in the main one.", "known_errors": ["The checks against measurements give mean differences, for r²SCAN+rVV10 unless another method is named. Our marks were set beforehand. A value's is in brackets, and changes between compositions or stresses have to be within 50% of their size, with 80% going the right way.", "The polarisation, against the remanent one of AlScN, AlBN, AlYN, AlGdN, GaScN and ZnMgO films: 7% off on 15 values (mark 10%); the changes are 37% off; 6 of 6 go the right way. This met our marks.", "The steepest slope of a uniform reversal's energy against its polarisation, in stress-free cells, against alloy films' coercive fields: 4.0 times as large on 9 values (mark 50%). This missed our marks. In clamped AlScN it's 6 times. Films switch by nuclei and moving walls.", "That slope's relative changes, against those of coercive fields: the changes are 39% off; 12 of 14 go the right way. This met our marks.", "Barriers have no measured values. Other dopants weren't checked, nor the effects of vacancies.", "VASP's r²SCAN+rVV10 differs by 1% on 6 barriers (of 228 meV per formula unit on average).", "In undoped crystals, on 24 barriers (of 409 meV per formula unit on average), the differences from the RPA are 3% for r²SCAN+rVV10, 4% for r²SCAN, 8% for PBEsol, 4% for LDA and 2% for HSE06.", "The free path is searched twice, the second time harder, and the lower sound one is kept. ", "Our DFT code warns that the Berry phases' mesh is coarse, but 2×2×4 k-points changed 7 polarisations by 0.2% at most.", "Another quasi-random arrangement of the dopants changed 12 uniform barriers by 4% on average, and 19 meV per formula unit at most."], "starting_state": {"r²SCAN+rVV10": {"a_A": 3.189, "c_A": 5.149, "c_over_a": 1.615, "mean_u": 0.3789, "least_and_most_buckling_of_a_column_A": [0.54, 0.72], "volume_per_cation_site_A3": 22.67, "by_element": {"Ga": {"coordination": 4.0, "bond_A": 1.947, "bader_charge_e": 1.65}, "Be": {"coordination": 4.0, "bond_A": 1.829, "bader_charge_e": 1.73}, "Zr": {"coordination": 4.0, "bond_A": 2.049, "bader_charge_e": 2.29}, "N": {"coordination": 3.9, "bond_A": 1.943, "bader_charge_e": -1.71}}}, "gap_eV": {"r²SCAN+rVV10": 2.41, "HSE06": 3.24}}, "uniform_reversal": {"by the layered hexagonal structure": {"motion": "Each buckled layer flattens, and buckles the other way.", "barrier_meV_per_formula_unit": {"r²SCAN+rVV10": 365.0, "r²SCAN": 368.4, "PBEsol": 345.5, "LDA": 359.6, "HSE06": 361.3}, "polarisation_uC_per_cm2": {"r²SCAN+rVV10": 129.7, "r²SCAN": 129.1, "PBEsol": 129.4, "LDA": 132.0}, "steepest_slope_as_a_field_there_and_back_MV_per_cm": {"r²SCAN+rVV10": [29.2, 29.8], "r²SCAN": [29.5, 29.9], "PBEsol": [27.7, 28.4], "LDA": [29.2, 30.2]}, "reversed_state's_energy_meV_per_formula_unit": {"r²SCAN+rVV10": -6.0, "r²SCAN": -5.8, "PBEsol": -6.0, "LDA": -6.8}, "r²SCAN+rVV10": {"anions'_mean_travel_against_the_cations_A": 1.237, "effective_charge_of_an_anion_over_that_travel_e": -2.97, "images": {"charge_switched_uC_per_cm2": [0.0, 6.7, 18.4, 37.3, 62.9, 94.2, 129.6, 164.4, 196.3, 221.4, 240.2, 252.3, 259.3], "energy_meV_per_formula_unit": [0.0, 16.5, 63.2, 140.3, 239.8, 328.7, 365.3, 329.8, 238.6, 139.3, 61.0, 11.6, -6.0], "largest_force_left_eV_per_A": 0.07}}, "top": {"r²SCAN+rVV10": {"a_A": 3.298, "c_A": 4.761, "c_over_a": 1.444, "mean_u": 0.4988, "least_and_most_buckling_of_a_column_A": [-0.01, 0.05], "volume_per_cation_site_A3": 22.42, "by_element": {"Ga": {"coordination": 3.5, "bond_A": 1.939, "bader_charge_e": 1.69}, "Be": {"coordination": 3.0, "bond_A": 1.756, "bader_charge_e": 1.74}, "Zr": {"coordination": 4.2, "bond_A": 2.062, "bader_charge_e": 2.32}, "N": {"coordination": 3.4, "bond_A": 1.925, "bader_charge_e": -1.75}}}, "gap_eV": {"r²SCAN+rVV10": 1.87, "HSE06": 2.66}}}}, "lowest_free_path_found": {"search": "PET-MAD relaxed 10 paths, towards 1 reversed state. The one that was kept, by its r²SCAN+rVV10 top, began as the route by the layered hexagonal structure, taken by single columns. It has 18 high summits in PET-MAD, of which r²SCAN+rVV10 refined 1.", "barrier_meV_per_formula_unit": {"r²SCAN+rVV10": 103.1, "r²SCAN": 97.6, "PBEsol": 96.6, "LDA": 102.7, "HSE06": 93.6}, "r²SCAN+rVV10": {"barrier_eV_per_cell": 4.95, "barrier_over_the_lowest_uniform_one": 0.28, "columns_at_the_top": {"under a fifth of the way": 7, "on their way": 2, "over four fifths of the way": 15}}, "top": {"r²SCAN+rVV10": {"a_A": 3.208, "c_A": 5.2, "c_over_a": 1.621, "mean_u": 0.5431, "least_and_most_buckling_of_a_column_A": [-0.72, 0.68], "volume_per_cation_site_A3": 23.17, "by_element": {"Ga": {"coordination": 3.9, "bond_A": 1.943, "bader_charge_e": 1.66}, "Be": {"coordination": 3.7, "bond_A": 1.801, "bader_charge_e": 1.73}, "Zr": {"coordination": 4.0, "bond_A": 2.051, "bader_charge_e": 2.3}, "N": {"coordination": 3.9, "bond_A": 1.938, "bader_charge_e": -1.72}}}, "gap_eV": {"r²SCAN+rVV10": 2.21, "HSE06": 3.02}}}, "changes": {"from": "GaN, stress-free", "the barrier to uniform reversal by the layered hexagonal structure, in meV per formula unit": {"r²SCAN+rVV10": -125.2, "r²SCAN": -127.0, "PBEsol": -122.6, "LDA": -127.4, "HSE06": -128.4, "methods_agree_on_the_sign": "yes"}, "the barrier on the lowest free path found, in meV per formula unit": {"r²SCAN+rVV10": -23.1, "r²SCAN": -22.4, "PBEsol": -21.9, "LDA": -23.9, "HSE06": -22.8, "methods_agree_on_the_sign": "yes"}, "the polarisation that reverses by the layered hexagonal structure, in μC/cm²": {"r²SCAN+rVV10": -4.5, "r²SCAN": -4.4, "PBEsol": -4.3, "LDA": -4.6, "methods_agree_on_the_sign": "yes"}}, "r²SCAN+rVV10_structure_at_the_top_by_the_layered_hexagonal_structure": {"cell_A": [[9.894, 0.0, 0.0], [0.0, 11.425, 0.0], [0.0, 0.0, 9.522]], "fractional_positions": {"Ga": "0.9969 0.9968 0.9638; 0.1676 0.2483 0.9633; 0.0015 0.1624 0.2186; 0.1679 0.4120 0.2126; 0.0033 0.9961 0.4762; 0.1673 0.2401 0.4770; 0.0016 0.1640 0.7213; 0.1714 0.4162 0.7287; 0.9998 0.5026 0.9563; 0.1691 0.7518 0.9476; 0.0038 0.6728 0.2194; 0.1677 0.9241 0.2220; 0.0001 0.5005 0.4839; 0.1711 0.7591 0.4908; 0.0040 0.6685 0.7203; 0.1737 0.9190 0.7188; 0.3378 0.0014 0.9661; 0.5018 0.2460 0.9621; 0.3319 0.1649 0.2220; 0.4965 0.4052 0.2112; 0.4997 0.2420 0.4763; 0.3377 0.1682 0.7185; 0.3388 0.5009 0.9578; 0.4997 0.7589 0.9488; 0.4979 0.9298 0.2198; 0.4945 0.7622 0.4903; 0.4982 0.9215 0.7202; 0.8290 0.2407 0.9577; 0.6640 0.1583 0.2137; 0.6630 0.9990 0.4730; 0.8320 0.2457 0.4822; 0.6598 0.1655 0.7239; 0.8298 0.4146 0.7224; 0.6621 0.4982 0.9515; 0.8317 0.7566 0.9557; 0.8338 0.9225 0.2153; 0.6643 0.4963 0.4888; 0.8353 0.7515 0.4843; 0.6591 0.6644 0.7203; 0.8280 0.9207 0.7239", "Be": "0.3338 0.0008 0.4746; 0.5005 0.4133 0.7285; 0.3369 0.6662 0.7219; 0.6653 0.9978 0.9653", "Zr": "0.3283 0.6701 0.2156; 0.3368 0.4967 0.4909; 0.8359 0.4124 0.2177; 0.6669 0.6720 0.2205", "N": "0.0009 0.0004 0.2177; 0.1639 0.2488 0.2222; 0.9974 0.1632 0.4745; 0.1586 0.4087 0.4774; 0.0001 0.9967 0.7216; 0.1676 0.2496 0.7174; 0.0006 0.1657 0.9647; 0.1682 0.4187 0.9609; 0.0120 0.5077 0.2177; 0.1584 0.7613 0.2213; 0.0037 0.6679 0.4793; 0.1799 0.9258 0.4780; 0.9978 0.4986 0.7220; 0.1822 0.7432 0.7172; 0.9995 0.6695 0.9596; 0.1649 0.9152 0.9620; 0.3307 0.0026 0.1942; 0.5005 0.2415 0.2164; 0.3337 0.1535 0.4714; 0.5083 0.4078 0.4560; 0.3353 0.0040 0.7448; 0.4995 0.2635 0.7215; 0.3329 0.1710 0.9683; 0.5005 0.4146 0.9816; 0.3322 0.4900 0.2216; 0.4987 0.7665 0.2193; 0.3344 0.6736 0.4557; 0.4833 0.9260 0.4747; 0.3463 0.5059 0.7163; 0.4882 0.7455 0.7196; 0.3358 0.6679 0.9807; 0.5160 0.9233 0.9646; 0.6677 0.9977 0.2444; 0.8323 0.2374 0.2153; 0.6678 0.1676 0.4740; 0.8337 0.4163 0.4651; 0.6645 0.0005 0.6952; 0.8323 0.2492 0.7238; 0.6650 0.1517 0.9632; 0.8319 0.4147 0.9743; 0.6571 0.4947 0.2198; 0.8434 0.7566 0.2169; 0.6632 0.6672 0.4673; 0.8363 0.9144 0.4719; 0.6562 0.4937 0.7203; 0.8289 0.7485 0.7223; 0.6648 0.6662 0.9726; 0.8198 0.9239 0.9667"}}, "run_times": ["one route's r²SCAN+rVV10 relaxations and elastic bands in our DFT code, with starts and steps from PET-MAD (96 atoms): 830 s on 8 vCPUs (AMD EPYC 9755).", "a search for paths with PET-MAD, and its r²SCAN+rVV10 saddles in our DFT code, 2 runs (96 atoms): 2,193 to 7,165 s each on 16 vCPUs (AMD EPYC 9755, Intel Xeon 6975P-C).", "r²SCAN+rVV10 single points in our DFT code, with a search for lower electronic states and Bader charges (96 atoms): 935 s on 8 vCPUs (AMD EPYC 9755).", "the phases, bands and saddle relaxed again in r²SCAN, in our DFT code, with steps from PET-MAD (96 atoms): 954 s on 8 vCPUs (AMD EPYC 9755).", "r²SCAN single points in our DFT code, with a search for lower electronic states (96 atoms): 515 s on 8 vCPUs (AMD EPYC 9755).", "the phases, bands and saddle relaxed again in PBEsol, in our DFT code, with steps from PET-MAD (96 atoms): 412 s on 8 vCPUs (AMD EPYC 9755).", "PBEsol single points in our DFT code, with a search for lower electronic states (96 atoms): 106 s on 8 vCPUs (AMD EPYC 9755).", "the phases, bands and saddle relaxed again in LDA, in our DFT code, with steps from PET-MAD (96 atoms): 389 s on 8 vCPUs (AMD EPYC 9755).", "LDA single points in our DFT code, with a search for lower electronic states (96 atoms): 103 s on 8 vCPUs (AMD EPYC 9755).", "HSE06 single points in our DFT code, with a search for lower electronic states (96 atoms): 41 s on one H100.", "r²SCAN+rVV10 single points in our DFT code, with a search for lower electronic states and Berry phases (96 atoms): 619 s on 8 vCPUs (AMD EPYC 9755).", "r²SCAN single points in our DFT code, with a search for lower electronic states and Berry phases (96 atoms): 802 s on 8 vCPUs (AMD EPYC 9755).", "PBEsol single points in our DFT code, with a search for lower electronic states and Berry phases (96 atoms): 166 s on 8 vCPUs (AMD EPYC 9755).", "LDA single points in our DFT code, with a search for lower electronic states and Berry phases (96 atoms): 123 s on 8 vCPUs (AMD EPYC 9755)."]}